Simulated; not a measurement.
{"formula": "ZnSn2F6", "space_group": "P2_1/c", "property": "elastic stiffness", "method": {"name": "r²SCAN, from the stresses under strains of about 1% with the atoms relaxed, at 0 K", "program": "dft", "known_error": "In our tests of r²SCAN on semiconductors and insulators without moments, the bulk modulus was typically 6% from the measured one (167 crystals), and the shear modulus 4%, mostly too high (57)."}, "notes": ["The constants are the independent ones, in Voigt's notation, with x along a and y in the plane of a and b.", "The first three moduli are a polycrystal's, as Hill's means of Reuss's and Voigt's bounds, and they give the sound speeds and the Debye temperature. The hydrostatic bulk modulus is a single crystal's, in the limit of zero pressure. The minimum conductivity is Cahill's estimate of what vibrations alone would carry in the same solid fully disordered, at high temperature, and isn't the crystal's.", "An elastically stable crystal can still have unstable vibrations.", "The values leave out spin–orbit coupling.", "The remaining notes are on the crystal's structure and ground state.", "The gap of a halide in r²SCAN is typically 25 to 35% too narrow, by our tests."], "caution": "Some of these results are doubtful; see the notes after them.", "structure": {"cell": {"a": 5.561, "b": 7.785, "c": 9.165, "beta": 124.12}, "sites": [["Zn", "2a", 0, 0, 0], ["Sn", "4e", 0.2749, 0.1281, 0.7435], ["F", "4e", 0.1853, 0.11, 0.2384], ["F", "4e", 0.2889, 0.6965, 0.6062], ["F", "4e", 0.2969, 0.1322, 0.9807]], "relaxed_in": "r²SCAN", "starting_structure": "a calculated one from the Alexandria database"}, "values": {"bulk_modulus_GPa": 11.1, "shear_modulus_GPa": 7.1, "young_modulus_GPa": 17.6, "poisson_ratio": 0.23, "elastically_stable": true, "elastic_constants_GPa": {"C11": 34.1, "C12": 9.2, "C13": 5.3, "C22": 18.4, "C23": 8.0, "C33": 14.1, "C44": 11.2, "C55": 8.0, "C66": 7.2, "C15": 2.9, "C25": 0.2, "C35": 4.3, "C46": 2.9}, "density_g_per_cm3": 4.21, "hydrostatic_bulk_modulus_GPa": 9.7, "bulk_modulus_bounds_GPa": [9.7, 12.4], "shear_modulus_bounds_GPa": [6.1, 8.2], "universal_anisotropy_index": 2.1, "bulk_over_shear_modulus": 1.55, "young_moduli_along_x_y_z_GPa": [28.5, 11.7, 8.4], "linear_compressibilities_along_x_y_z_per_TPa": [18.1, 16.1, 68.3], "longitudinal_sound_speed_km_per_s": 2.21, "transverse_sound_speed_km_per_s": 1.3, "mean_sound_speed_km_per_s": 1.44, "debye_temperature_K": 163, "minimum_lattice_thermal_conductivity_W_per_m_K": 0.39}, "ground_state": {"method": "r²SCAN", "program": "dft", "energy_above_hull_meV_per_atom": 22, "magnetic_order": "none"}, "notes_on_the_results": {"notes": ["The crystal is so anisotropic that its polycrystal's shear modulus, and what follows from that, is only a rough guide."]}, "run_times": {"this_property": ["r²SCAN relaxation in a fixed cell for the elastic constants, 9 runs (18 atoms, 60 k-points): from 10 s (1 step) to 20 s (5 steps) on 16 vCPUs (AMD EPYC), summing to 2.4 min."]}}